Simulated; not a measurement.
{"property": "XPS core-level shifts at a defect", "host": "bixbyite Sc₂O₃", "formula": "Sc2O3", "space_group": "Ia-3", "defect": "F on a site of O next to a vacancy of Sc", "symbol": "F_O–v_Sc(-2)", "charge": -2, "series": ["Core-level shifts of F in bixbyite Sc₂O₃", "Core-level shifts of the host's atoms around a guest on a site of O next to a vacancy of Sc in bixbyite Sc₂O₃"], "method": "Every value is calculated by DFT, and not measured, in the plane-wave PAW program VASP 6.6.1. The cell has 160 sites, on a lattice from r²SCAN in our DFT code, with one mean-value k-point, a cutoff of 410 eV and the PAW files F, O and Sc_sv. The start is the lowest state of this charge in an earlier search of many sites, shapes and spins, in r²SCAN and HSE06. Its relaxation is in the meta-GGA r²SCAN, as a closed shell. That state's bonds, charges and core levels are used to choose at most three atoms, within 5.5 Å of the defect. On that structure, r²SCAN, the screened hybrid HSE06 and the GGA PBEsol give each one's binding energy as the difference of two total energies (ΔSCF), without and with a whole core hole. Its electron leaves the cell, the valence electrons relax, and the atoms and the other core electrons are held. The hole has no spin, and there is no spin–orbit coupling. Such an energy holds a constant of the PAW file, so only its shift is given, from a reference in the same supercell. Our own code aligns each cell with the perfect one by its far atoms' core levels, and takes out the potential of a charged defect's images, as Kumagai and Oba's point charges (Phys. Rev. B 89, 195205) in the crystal's calculated static permittivity. Bader charges are from critic2, with the smooth valence density summed in the whole density's basins, so they can differ from all-electron ones. The warm-ups start from neutral atoms' density, which in a charged cell draws a harmless warning from VASP's mixer (BRMIX).", "definitions": "A positive shift is to a higher binding energy. It's that between two peaks of one sample, with one Fermi level, in the limit of few defects. A defect that moves the Fermi level also moves all the peaks together, which isn't counted. A charged defect's own potential is counted, with no screening by free carriers or by a nearby defect of the other sign. The initial-state part is from the Kohn–Sham core level in the ground state, and the screening part is the rest, which is negative where the electrons screen the hole better than at the reference. The final state is the one that an SCF with a closed shell reached, and there are no satellites, widths or intensities. Few atoms lie beside a dilute defect, so a shift doesn't show that its peak could be seen. A small v is a vacancy.", "lab_check": "This method missed its lab check, whose mark was a mean miss of 25%. On 36 shifts of a host's atom with one or two known bonds changed, r²SCAN's mean miss was 0.63 eV, or 56% of the measured shifts' mean size (59% in HSE06 and 52% in PBEsol). Of the 34 that were measured at 0.3 eV or more, it gave 33 the right sign and 1 almost no shift, but it gave the smaller shift of Si–H in silicon the wrong sign. All are lines of O, C, Si, Ge or As, so no metal's line was checked, and none was measured at a lone defect in a bulk crystal. They are of the same bond at a surface, at an interface or in a film, where its strain, screening and charge differ. Our shift was too large in 13 of the 14 where our defect was charged (mostly O–H), and too small in 15 of the 22 where it was neutral. On 6 shifts between two forms of a guest, mostly in heavily doped or implanted samples, r²SCAN's mean miss was 2.55 eV (89%), with every sign right. Most of that miss is from two shifts in SiO₂ between forms of opposite charge, which it made about 2.5 times too large.", "known_error": "In our tests in r²SCAN, a cell about twice as large moved 35 shifts at 16 charged defects by a mean 0.02 eV (1.5% of their mean size) and at most 0.08, and 12 shifts at 6 neutral ones by a mean 0.04 eV (6%) and at most 0.15, at a deep defect in silicon. A cutoff of 600 eV with harder PAW files for the light elements moved 20 shifts by a mean 0.01 eV (0.7%). Like atoms' core levels in the perfect cells differ by up to 0.04 eV, and mostly by under 0.01, so a shift of under 0.1 eV means little. Searching 61 defects again, with three times the random moves, found a lower state at 7 of their 183 stable charges (4%).", "lines": [{"line": "F 1s", "atom": "F1", "which": "the defect's own F", "neighbours_in_r²SCAN": "3 Sc at 2.11 to 2.24 Å and 2 O at 2.63 to 2.65 Å", "Bader_charge_in_r²SCAN_e": -0.81, "against": "the line of F_O(+1) in the same crystal", "shift_eV": {"r²SCAN": -1.37, "HSE06": -1.42, "PBEsol": -1.29}, "agreement_between_methods": "The three methods agree on the sign. They span 0.13 eV, or 10% of their mean size.", "parts_in_r²SCAN_eV": {"initial_state": -1.4, "screening": 0.03}, "alignment_and_images_included_in_r²SCAN_eV": -0.71, "reference_sites_in_r²SCAN": [{"neighbours": "4 Sc at 2.18 to 2.31 Å and 5 O at 2.69 to 2.75 Å", "Bader_charge_e": -0.84}]}, {"line": "Sc 2p", "atom": "Sc4", "which": "the Sc whose bonds the defect changes most, or one of several such, which is on or near a site of its own, 2.2 Å from the nearest part of the defect", "neighbours_in_r²SCAN": "5 O at 1.97 to 2.18 Å and 1 F at 2.24 Å", "Bader_charge_in_r²SCAN_e": 2.06, "against": "the line of Sc on the same kind of site in the perfect crystal", "shift_eV": {"r²SCAN": -0.45, "HSE06": -0.46, "PBEsol": -0.44}, "shift_from_the_mean_line_of_all_its_sites_eV": {"r²SCAN": -0.47, "HSE06": -0.49, "PBEsol": -0.46}, "agreement_between_methods": "The three methods agree on the sign. They span 0.02 eV, or 4% of their mean size.", "parts_in_r²SCAN_eV": {"initial_state": -0.48, "screening": 0.03}, "alignment_and_images_included_in_r²SCAN_eV": -0.49, "reference_sites_in_r²SCAN": [{"share": 0.25, "neighbours": "6 O at 2.12 Å", "Bader_charge_e": 2.08, "shift_from_the_mean_eV": 0.07}, {"is_this_atom's": true, "share": 0.75, "neighbours": "6 O at 2.08 to 2.16 Å", "Bader_charge_e": 2.07, "shift_from_the_mean_eV": -0.02}]}, {"line": "O 1s", "atom": "O7", "which": "the O whose bonds the defect changes most, or one of several such, which is on or near a site of its own, 2.4 Å from the nearest part of the defect", "neighbours_in_r²SCAN": "3 Sc at 1.97 to 2.08 Å", "Bader_charge_in_r²SCAN_e": -1.31, "against": "the line of O in the perfect crystal", "shift_eV": {"r²SCAN": -1.2, "HSE06": -1.3, "PBEsol": -1.14}, "agreement_between_methods": "The three methods agree on the sign. They span 0.16 eV, or 13% of their mean size.", "parts_in_r²SCAN_eV": {"initial_state": -1.15, "screening": -0.05}, "alignment_and_images_included_in_r²SCAN_eV": -0.48, "reference_sites_in_r²SCAN": [{"neighbours": "4 Sc at 2.08 to 2.16 Å", "Bader_charge_e": -1.38}]}], "structure_in_r²SCAN": {"shape": "One F lies on a 4-fold site of O, with 3 Sc at 2.11 to 2.24 Å and 2 O at 2.63 to 2.65 Å. A 6-fold site of Sc is empty, 2.30 Å from the F. The empty site of Sc is of kind 1 of 2, which has 6 O at 2.12 Å in the perfect crystal.", "largest_force_eV_per_Å": 0.03, "nearest_and_most_shifted_atoms": {"columns": "atom, x, y and z (Å from the defect's middle), Bader charge (e), and initial-state shift (eV; F 1s, O 1s and Sc 2p) from its own site in the perfect crystal, or for one of the defect's own atoms from its reference", "rows": ["F1 -0.667 -0.523 -0.775 -0.81 -1.40", "Sc2 -2.198 0.570 -1.724 +2.07 -0.17", "Sc3 0.779 -1.965 -1.325 +2.08 -0.30", "Sc4 -1.790 -1.612 0.829 +2.06 -0.48", "O5 1.772 2.076 -0.623 -1.31 -1.13", "O6 2.207 -0.887 -0.340 -1.31 -1.01", "O7 2.063 1.636 2.339 -1.31 -1.15", "O8 -0.455 -1.048 2.158 -1.31 -1.03", "O9 -0.912 1.916 1.883 -1.31 -1.13", "O10 -0.696 -3.086 -0.165 -1.39 -0.36", "O11 -3.290 -0.851 -0.528 -1.39 -0.34", "O12 -0.637 1.445 -2.732 -1.39 -0.28", "O13 1.569 -0.870 -2.898 -1.38 -0.44", "Sc14 0.635 2.925 2.853 +2.06 -0.79", "Sc15 3.066 2.603 0.801 +2.06 -0.79", "Sc16 2.749 0.550 -1.631 +2.06 -0.74", "Sc17 -1.419 0.502 3.189 +2.06 -0.75"]}, "references": {"F_O(+1)": "One F lies on a 4-fold site of O, with 4 Sc at 2.18 to 2.31 Å and 5 O at 2.69 to 2.75 Å."}, "primitive_cell_Å": ["4.9169 4.9169 4.9169", "4.9169 -4.9169 -4.9169", "-4.9169 4.9169 -4.9169"], "supercell_matrix": [[1, 2, 1], [-2, -1, -1], [-1, 0, 1]], "nearest_image_Å": 13.9}, "run_times": ["r²SCAN relaxation in VASP, with core levels and a triplet's single point, 2 runs (159 to 160 atoms): 1,519 to 2,062 s each on 16 vCPUs (AMD EPYC).", "r²SCAN relaxation of the perfect cell in VASP, with core levels (160 atoms): 527 s on 16 vCPUs (AMD EPYC).", "r²SCAN single point in VASP, and its Bader charges in critic2, 3 runs (159 to 160 atoms): 238 to 465 s each on 16 vCPUs (AMD EPYC, Intel Xeon).", "r²SCAN single points without a core hole and with each, in VASP, from a semilocal warm-up, 4 runs (159 to 160 atoms): 602 to 1,515 s each on 16 vCPUs (AMD EPYC).", "HSE06 single point without a core hole, in VASP, from a semilocal warm-up, 3 runs (159 to 160 atoms): 1,832 to 2,168 s each on 16 vCPUs (AMD EPYC, Intel Xeon).", "HSE06 single point with a core hole, in VASP, from a semilocal warm-up, 7 runs (159 to 160 atoms): 1,684 to 2,953 s each on 16 vCPUs (AMD EPYC, Intel Xeon).", "PBEsol single points without a core hole and with each, in VASP, from a semilocal warm-up, 4 runs (159 to 160 atoms): 275 to 1,525 s each on 16 vCPUs (AMD EPYC, Intel Xeon).", "PBEsol single point without a core hole, in VASP, from a semilocal warm-up (160 atoms): 157 s on 16 vCPUs (AMD EPYC)."]}